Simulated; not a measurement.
{"formula": "Cu2MnCl6", "space_group": "P2_1/c", "property": "effective masses", "method": {"name": "r²SCAN+U without spin–orbit coupling or phonons, as the bare bands' conductivity masses, averaged over each edge's carriers at 300 K", "program": "The DFT code and BoltzTraP2 26.3.1"}, "notes": ["A carrier's mass is the harmonic mean over directions.", "The distance to the next band is the least at one k-point, among the states within 0.1 eV of the edge.", "The moments are held in their order, which a real crystal may have lost at 300 K. Another order, even of nearly the same energy, can halve or double a heavy mass.", "These masses can depend strongly on the U, and with the same U two codes differed by a quarter in one of our tests. Real carriers in such a crystal may hop as small polarons, which are left out.", "Coordinates of k are in the reciprocal axes of the conventional cell.", "The remaining notes are on the crystal's structure and ground state.", "r²SCAN binds monovalent Cu in halides too weakly against divalent Cu and the metal, by 0.3 to 0.5 eV for each Cu atom in our tests against measurement. So it makes the real CuCl, CuBr and CuI unstable, and halides with less Cu too stable.", "r²SCAN+U can choose the wrong magnetic order, or give one to a crystal that really has none."], "caution": "Some of these results are doubtful; see the notes after them.", "structure": {"cell": {"a": 6.155, "b": 5.715, "c": 11.975, "beta": 113.7}, "sites": [["Cu", "4e", 0.3411, 0.0136, 0.8311], ["Mn", "2a", 0, 0, 0], ["Cl", "4e", 0.0475, 0.2425, 0.8431], ["Cl", "4e", 0.3152, 0.7662, -0.0215], ["Cl", "4e", 0.3643, 0.2325, 0.1808]], "relaxed_in": "r²SCAN+U (U = 1.7 eV on Mn)", "starting_structure": "a calculated one from the Alexandria database"}, "values": {"electron_mass_mₑ": 2.1, "electron_masses_by_direction_mₑ": {"along b": 1.6, "at 13° from [10−1]": 1.8, "at 25° from [101]": 4.0}, "electron_density_of_states_mass_mₑ": 2.9, "effective_density_of_conduction_states_at_300_K_per_cm3": 1.3e+20, "conduction_bottom_at": "zone-boundary point k = (0.5, 0.5, −0.5)", "distance_to_the_next_conduction_band_of_its_spin_eV": 0.06, "hole_mass_mₑ": 5.8, "hole_masses_by_direction_mₑ": {"along b": 5.2, "at 7° from a": 5.2, "at 7° from the normal to the ab plane": 7.7}, "hole_density_of_states_mass_mₑ": 7.3, "effective_density_of_valence_states_at_300_K_per_cm3": 4.9e+20, "valence_top_at": "zone-boundary point k = (0.5, 0, −0.5)", "distance_to_the_next_valence_band_of_its_spin_eV": 0.39}, "ground_state": {"method": "r²SCAN+U", "program": "dft", "energy_above_hull_meV_per_atom": 69, "magnetic_order": "antiferromagnetic"}, "notes_on_the_results": {"notes": ["The gap of these bands, 0.27 eV, is well under HSE06's, 1.58, but HSE06 can overstate the gaps of such compounds, so either may be the nearer.", "The real crystal may be a metal, without these band edges.", "The remaining notes are on the crystal's structure and ground state.", "The crystal's relaxation moved far from the starting structure.", "The crystal has moments on Cu, which has no U, and in our tests on such compounds so narrow a gap in r²SCAN+U was typically a seventh of HSE06's."], "on_the_method": {"known_error": "We have no test on magnets or on bands as narrow as its holes', whose masses depend strongly on the functional and the U, and whose real carriers often hop as small polarons."}}, "run_times": {"this_property": ["r²SCAN+U single point with band energies, 5 runs (18 atoms, 120 k-points, spin-polarised): from 54 s (bands at 74 k-points) to 1.8 min (bands at 303 k-points) on 16 vCPUs (Intel Xeon), summing to 7.1 min.", "BoltzTraP2, band interpolation and Boltzmann transport (18 atoms, 10 bands, 599 irreducible k-points): 9 s on 4 vCPUs (AMD EPYC).", "Together these used 1.9 vCPU-hours."]}}